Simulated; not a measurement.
{"series": "A molecule breaks one of a surface atom's bonds (the etchant: HF; the proton's relay: a group of the surface; the surface: amorphous Si₂N₂O with 1.7 NH₂, 3.4 OH and 3.4 NH per nm²; the site: 2; the atom's end groups: (NH₂); the atom's bonds to the solid: 3; the kind of bond: one to the solid)", "what_changes": "the bond", "about": "These values are gathered from the members' own records, and the series may have further members that aren't given here. A pair of members is compared in the methods that have both. The methods disagree on it if two put it in opposite orders, each by more than any stated margin, and it's otherwise too close to tell if one is within that margin. Signs are counted likewise. A percentage is null where the mean size is within the margin. Agreement between methods doesn't show that they're right.", "quantities": [{"quantity": "the adsorption energy, in eV", "methods_and_checks": ["Plane-wave PAW DFT on slabs in VASP 6.6.1, with no zero-point terms. A learned potential proposed the structures, r²SCAN+rVV10 converged them, and any other method is a single point on those. Where 17 saddles from the same search were set against experiments, mostly for small molecules on silicon and metals, r²SCAN+rVV10's energy from the gas was off by 0.38 eV on average (70% of their mean size), and too low in 16. Against seven measured activation energies of eliminations from silanes, halodisilanes and germanes in the gas, r²SCAN+rVV10 with zero-point terms was off by 0.18 eV on average (8%), and missed our mark on the changes between like reactions (0.28 eV off, or about 100% of their mean size). On those molecules ωB97M-V (7%) and CCSD(T) (5%) met our marks. The highest step of one atom's removal didn't predict the measured activation energies of eight whole etches of Si and SiO₂, and missed our mark. Three of those, all by halogens or their atoms, had a stage for which no path to a stable product was found, and the other five were off by 0.8 eV on average (about 80%). These checks, and any counts of repeated searches, are from calculations in our DFT code, another code. The quickest 26 of 28 steps that were searched afresh in both codes had the same sort of outcome, though in one a search found only a part of the path. Their r²SCAN+rVV10 barriers and other energies differed by a mean 0.018 eV (under 2%), and by at most 0.05 eV but for two reaction energies (0.13 and 0.28 eV), whose searches probably found different products. The other 2 weren't compared. RPBE has no dispersion term, so can put a state that dispersion binds, as it does a large adsorbed molecule, far too high. The methods' agreement is therefore also counted without it."], "members": [{"member": "to *N (a back bond)", "note": "Its own record lists a doubt.", "r²SCAN+rVV10": -0.99, "HSE06-D3(BJ)": -0.92, "rev-vdW-DF2": -0.94, "RPBE": -0.61}, {"member": "to *O (a back bond)", "note": "Its own record lists a doubt.", "r²SCAN+rVV10": -0.99, "HSE06-D3(BJ)": -0.92, "rev-vdW-DF2": -0.94, "RPBE": -0.61}], "agreement": {"margin": 0.03, "all methods but RPBE": {"on_each_member's_sign": {"agree": 2, "disagree": 0}, "on_each_pair's_order": {"agree": 0, "disagree": 0, "too_close_to_tell": 1}}, "all methods": {"on_each_member's_sign": {"agree": 2, "disagree": 0}, "on_each_pair's_order": {"agree": 0, "disagree": 0, "too_close_to_tell": 1}}, "HSE06-D3(BJ) against r²SCAN+rVV10": {"on_each_member's_sign": {"agree": 2, "disagree": 0}, "on_each_pair's_order": {"agree": 0, "disagree": 0, "too_close_to_tell": 1}, "mean_difference": 0.07, "mean_absolute_difference_as_percent_of_the_mean_size": 7.1, "mean_absolute_difference_in_changes_between_members_as_percent_of_their_mean_size": null}, "rev-vdW-DF2 against r²SCAN+rVV10": {"on_each_member's_sign": {"agree": 2, "disagree": 0}, "on_each_pair's_order": {"agree": 0, "disagree": 0, "too_close_to_tell": 1}, "mean_difference": 0.05, "mean_absolute_difference_as_percent_of_the_mean_size": 5.1, "mean_absolute_difference_in_changes_between_members_as_percent_of_their_mean_size": null}, "RPBE against r²SCAN+rVV10": {"on_each_member's_sign": {"agree": 2, "disagree": 0}, "on_each_pair's_order": {"agree": 0, "disagree": 0, "too_close_to_tell": 1}, "mean_difference": 0.38, "mean_absolute_difference_as_percent_of_the_mean_size": 38.4, "mean_absolute_difference_in_changes_between_members_as_percent_of_their_mean_size": null}}}, {"quantity": "the reaction energy, in eV", "methods_and_checks": ["Plane-wave PAW DFT on slabs in VASP 6.6.1, with no zero-point terms. A learned potential proposed the structures, r²SCAN+rVV10 converged them, and any other method is a single point on those. Where 17 saddles from the same search were set against experiments, mostly for small molecules on silicon and metals, r²SCAN+rVV10's energy from the gas was off by 0.38 eV on average (70% of their mean size), and too low in 16. Against seven measured activation energies of eliminations from silanes, halodisilanes and germanes in the gas, r²SCAN+rVV10 with zero-point terms was off by 0.18 eV on average (8%), and missed our mark on the changes between like reactions (0.28 eV off, or about 100% of their mean size). On those molecules ωB97M-V (7%) and CCSD(T) (5%) met our marks. The highest step of one atom's removal didn't predict the measured activation energies of eight whole etches of Si and SiO₂, and missed our mark. Three of those, all by halogens or their atoms, had a stage for which no path to a stable product was found, and the other five were off by 0.8 eV on average (about 80%). These checks, and any counts of repeated searches, are from calculations in our DFT code, another code. The quickest 26 of 28 steps that were searched afresh in both codes had the same sort of outcome, though in one a search found only a part of the path. Their r²SCAN+rVV10 barriers and other energies differed by a mean 0.018 eV (under 2%), and by at most 0.05 eV but for two reaction energies (0.13 and 0.28 eV), whose searches probably found different products. The other 2 weren't compared. RPBE has no dispersion term, so can put a state that dispersion binds, as it does a large adsorbed molecule, far too high. The methods' agreement is therefore also counted without it."], "members": [{"member": "to *N (a back bond)", "note": "Its own record lists a doubt. It's to the lowest product found. The path's own is -0.56 eV in r²SCAN+rVV10. ", "r²SCAN+rVV10": -0.81, "HSE06-D3(BJ)": -0.68, "rev-vdW-DF2": -0.6, "RPBE": -0.12}, {"member": "to *O (a back bond)", "note": "Its own record lists a doubt. It's to the lowest product found, which is at another bond or site than the path. The path's own is -0.34 eV in r²SCAN+rVV10.", "r²SCAN+rVV10": -0.65, "HSE06-D3(BJ)": -0.61, "rev-vdW-DF2": -0.49, "RPBE": -0.09}], "agreement": {"margin": 0.03, "all methods but RPBE": {"on_each_member's_sign": {"agree": 2, "disagree": 0}, "on_each_pair's_order": {"agree": 1, "disagree": 0}}, "all methods": {"on_each_member's_sign": {"agree": 2, "disagree": 0}, "on_each_pair's_order": {"agree": 0, "disagree": 0, "too_close_to_tell": 1}}, "HSE06-D3(BJ) against r²SCAN+rVV10": {"on_each_member's_sign": {"agree": 2, "disagree": 0}, "on_each_pair's_order": {"agree": 1, "disagree": 0}, "mean_difference": 0.085, "mean_absolute_difference_as_percent_of_the_mean_size": 11.6, "mean_absolute_difference_in_changes_between_members_as_percent_of_their_mean_size": 56.2}, "rev-vdW-DF2 against r²SCAN+rVV10": {"on_each_member's_sign": {"agree": 2, "disagree": 0}, "on_each_pair's_order": {"agree": 1, "disagree": 0}, "mean_difference": 0.185, "mean_absolute_difference_as_percent_of_the_mean_size": 25.3, "mean_absolute_difference_in_changes_between_members_as_percent_of_their_mean_size": 31.3}, "RPBE against r²SCAN+rVV10": {"on_each_member's_sign": {"agree": 2, "disagree": 0}, "on_each_pair's_order": {"agree": 0, "disagree": 0, "too_close_to_tell": 1}, "mean_difference": 0.625, "mean_absolute_difference_as_percent_of_the_mean_size": 85.6, "mean_absolute_difference_in_changes_between_members_as_percent_of_their_mean_size": 81.2}}}]}